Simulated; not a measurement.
{"formula": "Cu2InAlS4", "space_group": "I-4", "property": "spin–orbit splittings at the band edges", "method": {"name": "r²SCAN with spin–orbit coupling", "program": "dft", "known_error": "In our tests on 11 semiconductors with no atom heavier than tellurium, r²SCAN's split-off energies were typically 5% under the measured ones (in Carrier and Wei, arXiv:cond-mat/0403409), while its gaps are usually too narrow, and its spin splittings have had only one test against measurement (Sakano et al., arXiv:1205.3005)."}, "notes": ["The bands, and so the gap, were made self-consistent with spin–orbit coupling, with no atom moved.", "The remaining notes are on the crystal's structure and ground state.", "r²SCAN puts Cu's and Ag's filled d levels too high, so such a compound's gap is typically 0.6 to 1.1 eV too narrow, and can close."], "caution": "Some of these results are doubtful; see the notes after them.", "structure": {"cell": {"a": 5.406, "c": 10.805}, "sites": [["Cu", "2a", 0, 0, 0], ["Cu", "2c", 0, 0.5, 0.25], ["In", "2b", 0, 0, 0.5], ["Al", "2d", 0, 0.5, 0.75], ["S", "8g", 0.2319, 0.2399, 0.8674]], "relaxed_in": "r²SCAN", "starting_structure": "a calculated one from the Materials Project"}, "values": {"r²SCAN_gap_without_the_coupling_eV": 1.17, "r²SCAN_gap_with_the_coupling_eV": 1.15, "valence_top_at": "Γ", "conduction_bottom_at": "Γ", "valence_split_off_energy_eV": 0.058, "valence_spin_splitting_meV": 0, "valence_spin_splitting_coefficient_α_eV_Å": 0.07, "conduction_spin_splitting_meV": 0, "conduction_spin_splitting_coefficient_α_eV_Å": "under 0.05"}, "ground_state": {"method": "r²SCAN", "program": "dft", "energy_above_hull_meV_per_atom": 5, "magnetic_order": "none"}, "notes_on_the_results": {"notes": ["r²SCAN's gap with the coupling, 1.15 eV, is well under HSE06's with spin–orbit coupling, 2.05, which can make the spin splittings many times too large.", "Without the coupling, the valence edge at Γ has three levels within 45 meV. With it, the second pair of levels there lies 60 meV lower than the first, and the third 82 meV lower. That fits one threefold level which the crystal field has split, with a split-off energy of 58 meV, though the levels' orbitals weren't examined. The coupling has the reverse of its sign in p orbitals, so papers often give this energy a minus sign.", "Without the coupling, the conduction edge isn't a threefold level that lies clear of the other bands, so it gets no split-off energy.", "Spins at the valence edge: the band's two branches lie within 1 meV of each other. Near Γ they part by 2αk, with a linear coefficient α of 0.07 eV Å across [0 0 1] and next to nothing along it. The spins turn the opposite way to k as k goes round the point, in Dresselhaus's pattern. Their component along any one axis makes up at most 50% of their squared length, with each direction of k weighted by its splitting squared. By the same measure, Rashba's pattern makes up 0%.", "Spins at the conduction edge: the band's two branches lie within 1 meV of each other. Near Γ they have no splitting that is linear in k, or one with a coefficient under 0.05 eV Å."]}, "run_times": {"this_property": ["r²SCAN+SOC single point with band energies (8 atoms, 75 k-points, with a search for the band edges over many further k-points): 18 s on 16 vCPUs (AMD EPYC)."]}}